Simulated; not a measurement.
{"formula": "V3O5", "space_group": "P2/c", "property": "magnetic ordering temperature, exchange couplings and magnons", "method": {"name": "r²SCAN+U (U = 1 eV on V) fit to collinear orders' energies, with a classical Monte Carlo", "program": "The DFT code and UppASD 6.0.2", "known_error": "On oxides and fluorides with a U it was mostly too low, and came within a quarter of the measured ordering temperature for 7 of 9 in our first test but only 1 of 11 in a second, where it gave 0.1 to 2 times the measured one, and it was far too high for a ferromagnetic iodide."}, "notes": ["The Curie–Weiss temperature is much rougher than an ordering temperature, and can have the wrong sign where couplings compete.", "With a U the couplings and magnons may still be too strong. Classical spins order too low, which can hide that in the temperature.", "An element's sites are numbered as they come in the structure.", "The remaining notes are on the crystal's structure and ground state.", "In our tests on oxides, the gap in r²SCAN with a U missed measured ones by 0.5 eV on average, and was about as often too wide as too narrow.", "r²SCAN+U can choose the wrong magnetic order, or give one to a crystal that really has none."], "caution": "Some of these results are doubtful; see the notes after them.", "structure": {"cell": {"a": 9.862, "b": 5.083, "c": 6.96, "beta": 109.14}, "sites": [["V", "2a", 0, 0, 0], ["V", "2b", 0.5, 0.5, 0], ["V", "4g", 0.1301, 0.495, 0.4082], ["V", "4g", 0.3662, 0.0032, 0.0916], ["O", "2e", 0, 0.1853, 0.25], ["O", "2f", 0.5, 0.2951, 0.25], ["O", "4g", 0.0781, 0.3413, 0.6357], ["O", "4g", 0.1992, 0.15, 0.0345], ["O", "4g", 0.3142, 0.3404, 0.4777], ["O", "4g", 0.4181, 0.1509, 0.863]], "relaxed_in": "r²SCAN+U (U = 1 eV on V)", "starting_structure": "a measured one from the Crystallography Open Database"}, "values": {"curie_temperature_K": null}, "measured": ["The measured magnetic order is antiferromagnetic, at low temperature (quoted by Hu et al., Chemical Reviews, 2023).", "The measured Néel temperature is 75 K (quoted by Baldassarre et al., arXiv:cond-mat/0701742, 2007).", "A real order can be non-collinear, or repeat over a longer distance than any of the few arrangements that are calculated."], "ground_state": {"method": "r²SCAN+U", "program": "dft", "energy_above_hull_meV_per_atom": 0, "magnetic_order": "ferromagnetic"}, "notes_on_the_results": {"notes": ["The fit is too poor for any of the figures below to be given as a value. Such a misfit comes from couplings of more than two spins, from orbitals that are filled differently in different orders, or from longer couplings than could be fitted.", "The couplings are from the energies of collinear orders, with the relaxed crystal held. 30 runs were made, in cells of up to 64 atoms, of which 7 are left out, for moments that changed their sizes or directions. The k-meshes have 32 to 60 points.", "They are fitted to E = −Σ J e·e over pairs of unit vectors, so a positive J favours parallel spins. There are 8 couplings, out to 3.4 Å, which take in those of longer bonds. Of the couplings, 7 are too small to tell from none, and taken as none. The fit has no separate term for one bond within that reach. The fit misses the energies by 11 meV per spin, where those energies span 55 meV per spin. The spins are V1 2.0, V2 2.0, V3 2.0 and V4 1.0 μB, by the orders' net moments.", "The chief couplings in meV, each with the first atom's number of such neighbours: V3–V3 +31.0 (1 at 2.78 Å).", "All of one atom's couplings add up to: V1 0.00, V2 0.00, V3 +31.0, V4 0.00 meV.", "In the model this order is stable against every small turn, so no spiral, canting or other order lies lower.", "In a classical Monte Carlo (UppASD) it is disordered even at a twenty-fifth of the 120 K of mean field, so no ordering temperature or magnons are given. Its couplings of over a twentieth of the strongest join the spins only into small groups. The Curie–Weiss temperature is +53 K.", "With the same couplings, quantum spins that all had one S would have mean-field and Curie–Weiss temperatures (S + 1)/S times as large as these classical ones. But the model's moments differ in size, and if the real spins do too, no such factor holds."]}, "run_times": {"this_property": ["r²SCAN+U single point, 30 runs (spin-polarised): from 40 s (32 atoms, 60 k-points) to 3.4 min (64 atoms, 32 k-points) on 16 vCPUs, summing to 44 min.", "UppASD, classical Heisenberg Monte Carlo temperature scan with the model's ground state and spin waves (12 spins and 2 couplings per cell, supercells of some thousands of spins): 6 s on 16 vCPUs (AMD EPYC).", "Together these used 12 vCPU-hours."]}}